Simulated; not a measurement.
{"formula": "Mg2Ag5Zn", "space_group": "Pbam", "property": "Bader charges", "method": {"name": "r²SCAN, with Bader's analysis of the density", "program": "our DFT code", "known_error": "In our tests on over 100 crystals, our DFT code's and VASP's mean charges of an element differed by 0.01 e in the median, and by about 0.3 e at most, in perchlorates, where our DFT code's match a calculation with all the electrons."}, "notes": ["Sites are numbered by element in the order of the structure's list, and are given only where an element's atoms differ by 0.05 e or more.", "A Bader charge is not an oxidation state: in a salt it's usually smaller, and in an alloy it also counts how the atoms share the space.", "Our own script averages the atoms' charges, and gives any maximum of the density on a bond between two like atoms of a non-metal or metalloid to those atoms.", "Electrons between the atoms, as in an electride, count as an atom's unless the density has a maximum there."], "values": {"mean_charges_e": {"Mg": 1.57, "Ag": -0.63, "Zn": -0.02}, "charges_of_unlike_sites_e": {"Ag1": -0.65, "Ag2": -0.64, "Ag3": -0.6}, "mean_basin_volumes_Å3": {"Mg": 6.0, "Ag": 21.7, "Zn": 16.3}}, "structure": {"cell": {"a": 5.751, "b": 11.449, "c": 4.152}, "sites": [["Mg", "4g", 0.2201, 0.1304, 0], ["Ag", "2b", 0, 0, 0.5], ["Ag", "4g", 0.2192, 0.3838, 0], ["Ag", "4h", 0.032, 0.7453, 0.5], ["Zn", "2d", 0, 0.5, 0.5]], "relaxed_in": "r²SCAN", "starting_structure": "a calculated one from the Alexandria database"}, "ground_state": {"method": "r²SCAN", "program": "our DFT code", "energy_above_hull_meV_per_atom": 11, "magnetic_order": "none"}, "run_times": {"this_property": ["Our DFT code, r²SCAN single point with Bader charges (16 atoms, 288 k-points): 26 s on 16 vCPUs (Intel Xeon)."]}}